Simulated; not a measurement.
{"formula": "SrPtAl", "space_group": "Pbcm", "property": "orbital make-up of the electronic states", "method": {"name": "r²SCAN, with Löwdin's projections of the states", "program": "our DFT code", "known_error": "In our tests on 61 crystals, our DFT code and VASP agreed within 0.05 eV on a centre and 1 point on a share nine times in ten, but another choice of orbitals often changes a share by 10 to 60% of itself, and typically moves a centre by 0.1 eV, or by 0.3 for an early metal's d and 0.7 for a metal's p."}, "notes": ["Our DFT code projects the states on free atoms' orbitals, made orthogonal by Löwdin's method, and our own script averages over energy, so counts and shares are approximate.", "A shell's centre is the mean energy of the middle 80% of its filled states, over all its element's atoms, and its marks are the means around their 10% and 90% points. Its count includes its share of the bonds, so a formally empty shell has one too.", "Energies are from the Fermi level, and states are counted down to −12 eV, or −17 for Al 3p. A shell may have gaps between its marks, so its centre is a mean and needn't be a level. Weight in a distant band can pull a mark far out, and the centre too.", "Densities of states are of both spins, and are converged to about 5%, except beside narrow peaks and in dips. Those at the Fermi level are averaged over about 0.1 eV, so beside a steep edge they take in its tail.", "The rest of the states lies in shells that aren't named, such as most elements' outer s, or in no orbital, as between the atoms. Most metals' empty p shells aren't projected on, so their neighbours' counts and shares take in part of that weight.", "The empty d shell of Sr is projected on for the shares, and not for the counts.", "The d shell of Sr is wide enough to take in part of the neighbours' states, so its weight at the Fermi level can be too high.", "These states are calculated without spin–orbit coupling, which would split Pt 5d."], "caution": "The crystal's structure or ground state is in some doubt; see the notes after the results.", "structure": {"cell": {"a": 6.211, "b": 7.576, "c": 5.841}, "sites": [["Sr", "4d", 0.1383, 0.0888, 0.25], ["Pt", "4d", 0.3603, 0.4791, 0.25], ["Al", "4c", 0.5744, 0.25, 0]], "relaxed_in": "r²SCAN", "starting_structure": "a calculated one, made by putting other elements into a structure from the Materials Project or the Crystallography Open Database and relaxing it with the learned potential PET-OMat"}, "values": {"filled_shells": {"Pt 5d": {"electrons_per_atom": 9.2, "centre_eV": -3.54, "lower_mark_eV": -4.8, "upper_mark_eV": -2.4}, "Al 3p": {"electrons_per_atom": 2.4, "centre_eV": -3.13, "lower_mark_eV": -6.4, "upper_mark_eV": -0.4}}, "states_at_the_fermi_level_per_eV_per_atom": 0.41, "mean_states_per_eV_per_atom_in_ranges_from_the_fermi_level": {"−1.5 to 0 eV": 0.37, "−0.3 to 0 eV": 0.4, "0 to 0.3 eV": 0.44, "0 to 1.5 eV": 0.5}, "shares_at_the_fermi_level_percent": {"Sr 4d": 35, "Al 3p": 31, "Pt 5d": 10, "the rest": 25}, "states_at_the_fermi_level_per_eV_per_atom_of_its_element": {"Sr 4d": 0.43, "Pt 5d": 0.12, "Al 3p": 0.38}}, "ground_state": {"method": "r²SCAN", "program": "our DFT code", "energy_above_hull_meV_per_atom": 16, "magnetic_order": "none"}, "notes_on_the_results": {"notes": ["Within 1.5 eV of the Fermi level the density of states, per eV and atom and averaged over about 0.1 eV, is highest (0.84) at +1.30 eV. Within 1.5 eV of the Fermi level it is lowest (0.24) at +0.75 eV.", "The remaining notes are on the crystal's structure and ground state.", "The crystal lies 16 meV per atom above another structure of this formula, one from Alexandria in space group P4/nmm."]}, "run_times": {"this_property": ["Our DFT code, r²SCAN single point with density of states, 2 runs (12 atoms, 180 k-points, 1,089-point k-mesh for the density of states): 27 to 28 s each on 16 vCPUs (AMD EPYC).", "Of these, the runs added for the analysis of the shells (methods run: r²SCAN) used 7.5 vCPU-minutes.", "Of these, the runs added for the analysis of the Fermi level (methods run: r²SCAN) used 7.2 vCPU-minutes.", "A calculation may also rest on runs that weren't added for it."]}}